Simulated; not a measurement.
{"formula": "Er4Rh7Sb6", "space_group": "Im-3m", "property": "electric field gradients and quadrupole couplings", "method": {"name": "r²SCAN", "program": "our DFT code", "known_error": "In our tests on 74 crystals, 83 quadrupole couplings of various elements lay typically 10% from the measured ones, and within 25% four times in five, though small ones can be far off."}, "notes": ["The gradients are for atoms at rest. Vzz is the tensor's principal value of largest size. A coupling is the size of eQVzz/h, for the isotope's tabulated quadrupole moment Q (Stone, IAEA, INDC(NDS)-0833, 2021). A site's number counts its element's sites in the structure's order.", "Spin–orbit coupling is left out, which can move the gradients at and beside Sb. In our tests it moved some heavy elements' by next to nothing, and Bi's in Bi₂Se₃ by over half.", "In our tests on five metals of lanthanides with 4f in the core, each relaxed in both codes, our DFT code's and VASP's gradients at atoms other than the lanthanide and Pt differed by up to a quarter, and small ones and their asymmetries by more.", "Any hyperfine field from the 4f moments of Er is left out.", "The remaining notes are on the crystal's structure and ground state.", "Er is calculated as trivalent, with its 4f electrons held in the core, so their moment and levels are left out. Its PAW file is pslibrary's, regenerated with an added f projector that was set by agreement with VASP.", "The ground state's values with spin–orbit coupling are our DFT code's without it, plus the changes that VASP finds in r²SCAN, since our DFT code can't add it with our PAW files that hold 4f electrons in the core."], "caution": "Some of these results are doubtful; see the notes after them.", "structure": {"cell": {"a": 8.694}, "sites": [["Er", "8c", 0.25, 0.25, 0.25], ["Rh", "2a", 0, 0, 0], ["Rh", "12d", 0.25, 0, 0.5], ["Sb", "12e", 0.317, 0, 0]], "relaxed_in": "r²SCAN", "starting_structure": "a calculated one from the Open Quantum Materials Database"}, "values": {"sites": {"Er": {"Vzz_1e21_V_per_m2": null}, "Rh1": {"Vzz_1e21_V_per_m2": 0.0}, "Rh2": {"Vzz_1e21_V_per_m2": 0.58, "asymmetry": 0.0}, "Sb": {"Vzz_1e21_V_per_m2": 8.84, "asymmetry": 0.0, "Vzz_axis": "along ⟨100⟩ (towards a neighbouring Rh)", "isotope": "121Sb", "quadrupole_coupling_size_MHz": 116, "highest_NQR_line_MHz": 34.8}}}, "ground_state": {"method": "r²SCAN", "program": "our DFT code", "energy_above_hull_meV_per_atom": 0, "magnetic_order_without_4f_moments": "none"}, "notes_on_the_results": {"notes": ["In 10²¹ V/m², Vzz comes out as +26.4 (asymmetry 0.00) at Er. That isn't given as a value, since the 4f electrons are frozen as a round shell, which leaves out their own gradient.", "Among the atoms of Sb, Vzz lies along 3 different directions.", "By Löwdin's projections, Sb's p orbital along the axis of Vzz holds 1.10 electrons, and the two across it 1.19 each on average. These counts move charge from anions to cations, so they compare only between sites with like neighbours, and to about 0.03 electron. In our tests an imbalance of under 0.2 electron followed the gradient poorly.", "At Rh2, a coarser mesh of k-points may change the gradient by up to a quarter, or by 0.04 × 10²¹ V/m² where it is small."]}, "run_times": {"this_property": ["Our DFT code, r²SCAN single point with electric field gradients (17 atoms, 9×9×9 k-mesh): 12 s on 16 vCPUs (AMD EPYC).", "Our DFT code, r²SCAN single point with electric field gradients (17 atoms, 7×7×7 k-mesh): 20 s on 4 vCPUs (AMD EPYC).", "Our DFT code, r²SCAN single point (17 atoms, 7×7×7 k-mesh): 39 s on 4 vCPUs (AMD EPYC).", "Together these used 7.1 vCPU-minutes."]}}